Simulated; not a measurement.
{"formula": "FeCuGe", "space_group": "P4/nmm", "property": "electric field gradients and quadrupole couplings", "method": {"name": "r²SCAN", "program": "dft", "known_error": "In our tests on 74 crystals, none a known magnet or with a U, 83 quadrupole couplings lay typically 10% from the measured ones, but small ones can be far off, and in four salts with nearly degenerate d orbitals Fe's Mössbauer splittings were mostly 1.6 to 3 times too large."}, "notes": ["The gradients are for atoms at rest. Vzz is the tensor's principal value of largest size. A coupling is the size of eQVzz/h, for the isotope's tabulated quadrupole moment Q (Stone, IAEA, INDC(NDS)-0833, 2021).", "The gradients are those of the magnetic state, whose order, uneven filling of the orbitals or slight distortion can give a site a gradient or an asymmetry that the structure's symmetry forbids. Where it makes a site's atoms differ, the largest is given. An NQR line leaves out the hyperfine field of that order, which would split it.", "The remaining notes are on the crystal's structure and ground state.", "r²SCAN puts the magnetic metals Cr, Fe and Co too low in energy beside many of their compounds, so one that has been made can seem unstable, most of all where that element is among its competing phases.", "r²SCAN can give a metal moments that are too large, or that the real one lacks, and can choose the wrong order."], "caution": "Some of these results are doubtful; see the notes after them.", "structure": {"origin_choice": 2, "cell": {"a": 3.61, "c": 6.13}, "sites": [["Fe", "2a", 0.75, 0.25, 0], ["Cu", "2c", 0.25, 0.25, 0.3094], ["Ge", "2c", 0.25, 0.25, 0.7043]], "relaxed_in": "r²SCAN", "starting_structure": "a calculated one from the Alexandria database"}, "values": {"sites": {"Fe": {"Vzz_1e21_V_per_m2": 1.56, "asymmetry": 0.0}, "Cu": {"Vzz_1e21_V_per_m2": -2.84, "asymmetry": 0.0, "Vzz_axis": "along c (towards a neighbouring Ge)", "isotope": "63Cu", "quadrupole_coupling_size_MHz": 15.1, "highest_NQR_line_MHz": 7.56}, "Ge": {"Vzz_1e21_V_per_m2": -6.66, "asymmetry": 0.0, "isotope": "73Ge", "quadrupole_coupling_size_MHz": 31.6, "highest_NQR_line_MHz": 5.26}}}, "ground_state": {"method": "r²SCAN", "program": "dft", "energy_above_hull_meV_per_atom": 94, "magnetic_order": "ferromagnetic"}, "notes_on_the_results": {"notes": ["By Löwdin's projections, Cu's d orbitals hold 9.68 electrons, and dxy + dx²−y² − (dxz + dyz)/2 − dz² is 0.00, with z along the axis of Vzz. These counts move charge from anions to cations, so they compare only between sites with like neighbours, and to about 0.03 electron. A positive imbalance makes Vzz more positive, but uneven p orbitals, which aren't counted, often outweigh it.", "At Fe and Ge, a coarser mesh of k-points may change the gradient by up to a quarter, or by 0.04 × 10²¹ V/m² where it is small."]}, "run_times": {"this_property": ["r²SCAN single point with electric field gradients, 2 runs (6 atoms, spin-polarised): 58 s (2,268 k-points) and 86 s (5,054 k-points) on 16 vCPUs (Intel Xeon).", "r²SCAN single point (6 atoms, 1,152 k-points, spin-polarised): 65 s on 4 vCPUs (AMD EPYC).", "Together these used 43 vCPU-minutes."]}}